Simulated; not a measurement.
{"property": "migration barrier of a dopant or an impurity", "host": "Si2N2O", "host_structure": "orthorhombic", "guest": "Zr", "defect": "interstitial Zr", "charge": 2, "unpaired_electrons": 2, "choice_of_charge": "A rough first look in r²SCAN tried the charges +4, +3 and +2. This one was taken as the lowest of those over part of the gap. It needn't be the stable one at a given Fermi level.", "definition": "The highest point of the lowest path that was found on which the guest can travel without end in at least one direction, counted from the defect's lowest form (a form is a relaxed local minimum), at a fixed charge and spin. As for diffusion in equilibrium, the path needn't pass through that form, though a guest that starts there has to get out of it first. The guest may take a host atom's site while that atom stays beside it (within 3.3 Å for the lowest form, unless the path has a lower one, and about 4.7 Å on the way, or 0.3 Å more in the larger cell). It leaves out the energy to form the defect, and any trapping at others.", "method": "Plane-wave PAW DFT in our DFT code, on the host's r²SCAN lattice, with the supercell fixed and all atoms free. Forms were relaxed from many starts and joined by climbing-image elastic bands, in r²SCAN at 420 eV, in 80 sites with one mean-value k-point. The search then went on from its low forms and hops in 240 sites with the Γ point. In all it took 234 relaxations and 176 bands in r²SCAN. r²SCAN's barrier is from single points on the deciding structures, at 520 eV with one mean-value k-point. HSE06's adds to each of those the change from r²SCAN to HSE06 in the 80-site cell, where both relaxed the forms and the bands. HSE06 had no search of its own. The number of unpaired electrons was held, and a path on which it changes could be lower. A charged cell has a uniform background, and no correction, which would nearly cancel in a barrier. There is no zero-point, thermal, spin–orbit or added dispersion term.", "known_errors": "Against measured barriers of interstitials, r²SCAN missed 13 in covalent semiconductors, mostly silicon, by 0.11 eV on average (at worst 0.75 too low); 5 of H, Li and He in TiO₂, SnO₂ and In₂O₃ by 0.42 eV on average (at worst 1.15 too low); and 10 loosely measured ones, most in nitrides, by 0.43 eV on average (at worst 1.15 too low). HSE06 did about as well. None was of a halogen or in HfO₂, ZrO₂ or Al₂O₃, and a measured barrier can include trapping or be along a harder direction. The search can miss a lower form or path. A second one, with other random starts and twice the effort, moved 3 of 97 barriers by over 0.1 eV. VASP, on the same structures, came within 0.02 eV of 18 r²SCAN barriers of closed-shell defects in hosts with a gap, on average, and 0.11 at worst.", "migration_barrier_eV": {"r2SCAN": 1.24, "HSE06": 1.3}, "r2SCAN_barrier_is_for_travel": "along [0 0 1]", "directions": {"about": "These are r²SCAN's as relaxed, and those by extent count from form A. Directions and planes are in the conventional cell, and stand for their equivalents, which together may span more dimensions than one path does. All but the lowest had a lighter search, and so are upper bounds.", "r2SCAN_barriers_by_extent_of_travel_eV": {"along [0 0 1]": 1.24, "within the (1 0 0) plane": 4.19}}, "path": {"about": "Structures and energies here are r²SCAN's as relaxed, before the final single points, and energies count from form A. A letter stands for all of a form's copies by symmetry, and a hop may be taken either way. Up to five of the lowest forms are listed, with those on the path. Other atoms than those named may lie well off their sites.", "forms": {"A": {"r2SCAN_energy_eV": 0.0, "is": "Zr between the sites. Nearest to the guest are 2 O at 2.23 to 2.26 Å, 2 N at 2.42 Å and 2 N at 2.62 Å."}, "B": {"r2SCAN_energy_eV": 0.2, "is": "Zr between the sites. Nearest to the guest are 4 O at 2.28 to 2.57 Å and 2 N at 2.38 Å."}, "C": {"r2SCAN_energy_eV": 1.89, "is": "Zr between the sites. Nearest to the guest are 1 O at 2.02 Å, 1 O at 2.22 Å and 2 N at 2.34 to 2.41 Å."}, "D": {"r2SCAN_energy_eV": 4.76, "is": "Zr on a site of Si, with a displaced Si atom 3.0 Å from it. Nearest to the guest are 3 N at 1.98 to 1.99 Å and 1 O at 2.07 Å."}, "E": {"r2SCAN_energy_eV": 5.04, "is": "Zr 0.7 Å from a site of Si, with a displaced Si atom 2.8 Å from it. Nearest to the guest are 2 N at 1.96 to 1.97 Å, 1 O at 2.06 Å, 1 N at 2.31 Å and 1 O at 2.39 Å."}}, "hops": [{"hop": 1, "between": ["B", "A"], "largest_moves": "Zr by 2.3 Å", "r2SCAN_energies_along_it_eV": [0.2, 0.29, 0.53, 0.83, 1.24, 0.28, 0.0], "is_the_highest": true, "its_moments_or_occupations_change_on_the_way": true}, {"hop": 2, "between": ["A", "B"], "largest_moves": "Zr by 0.8 Å", "r2SCAN_energies_along_it_eV": [0.0, 0.05, 0.2, 0.27, 0.2]}], "a_sequence_of_hops_that_repeats": [1, 2], "at_the_highest_saddle": "Nearest to the guest are 2 O at 2.14 to 2.24 Å and 2 N at 2.48 Å."}, "other_spins_with_energies_over_this_lowest_form": [{"unpaired_electrons": 0, "is_a_closed_shell": true, "lowest_form_eV": {"r2SCAN_in_the_smaller_cell": 0.25}, "top_of_its_path_eV": {"r2SCAN_in_the_smaller_cell": 1.95}}], "r2SCAN_as_relaxed_by_sites_in_the_supercell_eV": {"80": 1.2, "240": 1.24, "80, for the larger cell's form and saddle": 1.2}, "structures": {"about": "The cells are the host's r²SCAN ones. The atoms are those within 4.5 Å of the guest, in Å from it, as r²SCAN relaxed them. The saddle needn't lie beside the lowest form.", "space_group": "Cmc2_1 (36)", "conventional_cell_ang": [[8.884, 0.0, 0.0], [0.0, 5.501, 0.0], [0.0, 0.0, 4.856]], "supercell_ang": [[8.884, 11.003, 0.0], [8.884, -11.003, 0.0], [8.884, 0.0, -14.568]], "lowest_form": ["Zr 0.00 0.00 0.00", "O 0.00 2.17 0.49", "O 0.00 -1.08 -1.98", "N -1.90 -1.50 -0.15", "N 1.90 -1.50 -0.15", "N 2.34 1.16 -0.17", "N -2.34 1.16 -0.17", "Si -1.64 -1.43 -1.89", "Si 1.64 -1.43 -1.89", "O 0.00 -0.97 2.72", "Si 2.92 -0.29 0.63", "Si -2.92 -0.29 0.63", "Si 1.63 2.54 0.64", "Si -1.63 2.54 0.64", "O 0.00 -3.35 0.32", "N 2.51 -0.13 2.28", "N -2.51 -0.13 2.28", "Si -1.57 -3.06 0.61", "Si 1.57 -3.06 0.61", "N 2.50 -0.15 -2.61", "N -2.50 -0.15 -2.61", "Si 2.83 1.37 -1.85", "Si -2.83 1.37 -1.85", "Si 1.57 -1.37 3.04", "Si -1.57 -1.37 3.04", "N 1.99 2.63 2.29", "N -1.99 2.63 2.29", "N 1.93 -2.88 2.27", "N -1.93 -2.88 2.27", "N 1.92 2.61 -2.59", "N -1.92 2.61 -2.59", "N -1.95 -2.92 -2.61", "N 1.95 -2.92 -2.61", "Si 2.90 1.38 3.05", "Si -2.90 1.38 3.05", "N 1.96 3.99 -0.16", "N -1.96 3.99 -0.16"], "highest_saddle": ["Zr 0.00 0.00 0.00", "O 0.00 1.75 1.22", "O 0.00 -1.78 -1.36", "N -2.32 0.60 0.63", "N 2.32 0.60 0.63", "Si -1.63 -2.04 -1.06", "Si 1.63 -2.04 -1.06", "N -1.87 -2.09 0.66", "N 1.87 -2.09 0.66", "Si -1.65 1.98 1.48", "Si 1.65 1.98 1.48", "N -2.49 -0.73 -1.78", "N 2.49 -0.73 -1.78", "Si -2.88 0.78 -1.03", "Si 2.88 0.78 -1.03", "N -1.89 2.00 -1.74", "N 1.89 2.00 -1.74", "Si -2.85 -0.89 1.44", "Si 2.86 -0.89 1.44", "O 0.00 -1.63 3.59", "O 0.00 1.52 -3.68", "N -2.01 3.41 0.66", "Si -1.58 3.55 -1.01", "N 2.01 3.41 0.66", "Si 1.58 3.55 -1.01", "O 0.00 3.86 -1.18", "N -2.49 -0.72 3.10", "N 2.49 -0.72 3.10", "O 0.00 -3.97 1.17", "Si -1.56 -3.65 1.43", "Si 1.56 -3.65 1.43", "N -1.98 2.05 3.12", "N 1.98 2.05 3.12", "Si -1.57 1.87 -3.45", "Si 1.57 1.87 -3.45", "N -1.99 -3.52 -1.79", "N 1.99 -3.52 -1.79"]}, "warnings_in_any_run_including_those_set_aside": {"cutoff_below_recommended": "The cutoff of 420 eV is below the recommended 500 eV.", "changed_orbitals": "An atom's p, d or f electrons moved to other orbitals or atoms between two SCF runs.", "changed_spin": "The magnetic moment of an atom or the cell changed by 0.6 Bohr magnetons between two SCF runs.", "lost_moment": "At image 8 and the last end point: An atom or the cell lost its initial magnetic moment.", "changed_order": "The magnetic order differs from the initial order or from that of an earlier SCF run.", "neb_electronic_states": "The barrier may be based on energies from two different electronic states.", "neb_end_point": "The first end point is at least 0.032 eV higher than another geometry on the same side of the energy maximum, so the barrier from this end point is underestimated."}, "run_times": ["a first look at one charge, with several r²SCAN relaxations side by side, in our DFT code (81 atoms): 213 s on 16 vCPUs (AMD EPYC).", "a stretch of the search, which is many r²SCAN relaxations and elastic bands, in our DFT code, 7 runs (81 to 241 atoms): 719 to 6,804 s each on 16 vCPUs (AMD EPYC).", "r²SCAN single point, in our DFT code, 6 runs (81 atoms): 9 to 15 s each on 16 vCPUs (AMD EPYC).", "r²SCAN single point, at the higher cutoff and on the finer mesh, in our DFT code, 3 runs (241 atoms): 55 to 127 s each on 16 vCPUs (AMD EPYC).", "relaxations in r²SCAN and then in HSE06, in our DFT code, 2 runs (81 atoms): 124 to 141 s each on 16 vCPUs (AMD EPYC).", "elastic bands in r²SCAN and then in HSE06, with their ends' relaxations, in our DFT code (81 atoms): 842 s on 16 vCPUs (AMD EPYC).", "HSE06 single point, in our DFT code (81 atoms): 96 s on 16 vCPUs (AMD EPYC)."]}